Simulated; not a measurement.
{"formula": "NaInBr2", "space_group": "Fd-3m", "property": "refractive index and optical absorption", "method": {"name": "r²SCAN+rVV10 by independent particles, moved to HSE06's gap, without excitons, local fields, phonons or spin–orbit coupling", "program": "dft", "known_error": "In our tests on 54 crystals with direct gaps over 1.2 eV, it missed the refractive index measured below the gap by 3% on average, while Abbe numbers were about a quarter too high, and absorption near the edge was often only half the measured."}, "notes": ["The onsets share the error of HSE06's gap. In our tests on 31 oxides and halides of Zn, Cd, Ga, In, Ge, Sn or Sb, HSE06's gap was nearly always narrower than the measured one, by 0.55 eV on average.", "The remaining notes are on the crystal's structure and ground state.", "The gap of a halide in r²SCAN+rVV10 is typically 25 to 35% too narrow, by our tests."], "caution": "The crystal's structure or ground state is in some doubt; see the notes after the results.", "values": {"refractive_index_at_long_wavelengths": 2.05, "electronic_permittivity": 4.21, "refractive_index_at_589_nm": 2.16, "abbe_number": 13, "onset_of_direct_absorption_at_1_per_μm_eV": 3.58, "onset_above_band_gap_eV": 0.66, "onset_of_direct_absorption_at_10_per_μm_eV": 3.75, "direct_absorption_at_589_nm_per_μm": 0, "efficiency_of_an_ideal_solar_cell_0.5_μm_thick_by_direct_absorption_percent": 0.7}, "structure": {"origin_choice": 2, "cell": {"a": 12.5}, "sites": [["Na", "16c", 0, 0, 0], ["In", "16d", 0.5, 0.5, 0.5], ["Br", "32e", 0.2388, 0.2388, 0.2388]], "relaxed_in": "r²SCAN+rVV10", "starting_structure": "a calculated one, made by putting other elements into a structure from the Materials Project or the Crystallography Open Database and relaxing it with the learned potential PET-OMat"}, "ground_state": {"method": "r²SCAN+rVV10", "program": "dft", "energy_above_hull_meV_per_atom": 56, "magnetic_order": "none"}, "notes_on_the_results": {"notes": ["Every transition is moved up by 0.45 eV, which makes the least direct gap 3.58 eV, as in HSE06. The band gap in HSE06 is 2.93 eV, and without phonons nothing is absorbed between the two.", "The transition across r²SCAN+rVV10's least direct gap, at L, is allowed: its Kane energy 2|p|²/m is 1.89 eV, as a mean over polarisations.", "Up to 11 eV, the mean ε₂, smoothed by 0.1 eV, has 5 peaks, of which the lowest in energy and the most prominent are 3.1 at 4.0 eV, 8.6 at 5.5 eV, 5.3 at 7.4 eV and 3.1 at 8.8 eV.", "Sunlight (AM1.5G) offers 2.3 mA/cm² above the band gap of 2.93 eV, of which a film 500 nm thick on a mirror, with no reflection at its front, absorbs 0.3 by direct transitions. With only the radiative loss of a perfect absorber with that gap, a film's efficiency would be 0.7%. With so indirect a gap a real film also absorbs with a phonon's help, as silicon does, and could be far more efficient.", "The remaining notes are on the crystal's structure and ground state.", "Another structure of this formula, one from Alexandria in space group R-3m, lies 6 meV per atom below the crystal."]}, "run_times": {"this_property": ["HSE06 single point with band energies, 2 runs (16 atoms, 3×3×3 k-mesh): 26 s (bands at 3 k-points) and 28 s (bands at 1 k-point) on 16 vCPUs (Intel Xeon).", "r²SCAN+rVV10 single point with independent-particle optics (16 atoms, 4×4×4 k-mesh, 158 bands, k·p interpolation between the k-points): 66 s on 4 vCPUs (Intel Xeon).", "r²SCAN+rVV10 single point with independent-particle optics (16 atoms, 4×4×4 k-mesh, 1 k-point for the optics, 36 empty bands): 58 s on 4 vCPUs (Intel Xeon).", "Together these used 23 vCPU-minutes."]}}